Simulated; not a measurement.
{"formula": "V4AlC2S", "space_group": "P-6m2", "property": "Bader charges", "method": {"name": "r²SCAN, with Bader's analysis of the density", "program": "our DFT code", "known_error": "In our tests on over 100 crystals, our DFT code's and VASP's mean charges of an element differed by 0.01 e in the median, and by about 0.3 e at most, in perchlorates, where our DFT code's match a calculation with all the electrons."}, "notes": ["Sites are numbered by element in the order of the structure's list, and are given only where an element's atoms differ by 0.05 e or more.", "A Bader charge is not an oxidation state: in a salt it's usually smaller, and in an alloy it also counts how the atoms share the space.", "Our own script averages the atoms' charges, and gives any maximum of the density on a bond between two like atoms of a non-metal or metalloid to those atoms.", "Electrons between the atoms, as in an electride, count as an atom's unless the density has a maximum there."], "structure": {"cell": {"a": 3, "c": 11.855}, "sites": [["V", "2g", 0, 0, 0.3612], ["V", "2h", "1/3", "2/3", 0.1807], ["Al", "1a", 0, 0, 0], ["C", "2i", "2/3", "1/3", 0.2668], ["S", "1d", "1/3", "2/3", 0.5]], "relaxed_in": "r²SCAN", "starting_structure": "a calculated one from the Open Quantum Materials Database"}, "values": {"mean_charges_e": {"V": 1.24, "Al": -0.26, "C": -1.78, "S": -1.15}, "charges_of_unlike_sites_e": {"V1": 1.42, "V2": 1.06}, "mean_basin_volumes_Å3": {"V": 9.3, "Al": 17.7, "C": 10.9, "S": 15.9}}, "ground_state": {"method": "r²SCAN", "program": "our DFT code", "energy_above_hull_meV_per_atom": 94, "magnetic_order": "none"}, "run_times": {"this_property": ["Our DFT code, r²SCAN single point with Bader charges (8 atoms, 1,280 k-points): 24 s on 4 vCPUs (AMD EPYC)."]}}